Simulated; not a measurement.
{"formula": "Ba2CaNi3F12", "space_group": "R-3m", "property": "lattice thermal conductivity", "of": {"temperature_K": 300}, "method": {"name": "harmonic phonons by finite displacements in r²SCAN+U", "program": "Our DFT code for the forces and phonopy 4.13 for the interpolation, with our own scripts for the force constants and sums", "known_error": "In our tests of r²SCAN, 11 of 136 crystals with a measured structure had an imaginary mode, and in 7 crystals whose lowest mode was at 20i to 73i cm⁻¹, VASP's lay within 9 cm⁻¹ of it."}, "notes": ["Its magnetic state has less symmetry than its space group, as has any distortion that comes with it, which can split modes, and where it makes two kinds of one named point, the softer is listed.", "Wavevectors q are in the reciprocal axes of the conventional cell.", "The remaining notes are on the crystal's structure and ground state.", "In our tests on five chlorides and bromides, the gap in r²SCAN with a U was up to 1.5 eV too narrow. We have tested no fluoride, whose gap may be several eV too narrow.", "r²SCAN+U can choose the wrong magnetic order, or give one to a crystal that really has none."], "caution": "Some of these results are doubtful; see the notes after them.", "values": {"conductivity_W_per_m_K": null}, "structure": {"cell": {"a": 7.212, "c": 16.777}, "sites": [["Ba", "6c", 0, 0, 0.3883], ["Ca", "3a", 0, 0, 0], ["Ni", "9d", 0.5, 0, 0.5], ["F", "18h", 0.1375, 0.8625, 0.1411], ["F", "18h", 0.1486, 0.8514, 0.7141]], "relaxed_in": "r²SCAN+U (U = 2.4 eV on Ni)", "starting_structure": "a calculated one from the Alexandria database"}, "ground_state": {"method": "r²SCAN+U", "program": "our DFT code", "energy_above_hull_meV_per_atom": 92, "magnetic_order": "ferrimagnetic", "kind_of_order_is_decided_in_this_method": false}, "notes_on_the_results": {"notes": ["No conductivity was calculated, since the Boltzmann equation needs every phonon to be real.", "There are imaginary modes at 6 of the 6 wavevectors that were calculated. The lowest calculated mode is 93i cm⁻¹ at q = (0, 1/2, 1). It has 88% of its kinetic energy on F. F moves furthest. So the crystal would distort at 0 K, unless zero-point motion prevents it. Heat can make such a structure stable, which harmonic phonons can't show.", "The remaining notes are on the crystal's structure and ground state.", "The magnetic order is undecided, since the lowest states are too close to rank with confidence."]}, "run_times": {"this_property": ["Our DFT code, r²SCAN+U single point (18 atoms, 48 k-points, spin-polarised): 56 s on 4 vCPUs (Intel Xeon).", "Our DFT code, r²SCAN+U single point, 146 runs (spin-polarised): from 15 s (18 atoms, 48 k-points) to 2.6 min (36 atoms, 24 k-points) on 16 vCPUs, summing to 1.8 h.", "Our DFT code, PBEsol+U single point (18 atoms, 50 k-points, spin-polarised): 22 s on 4 vCPUs (Intel Xeon).", "Our DFT code, PBEsol+U single point (18 atoms, 150 k-points, spin-polarised): 14 s on 16 vCPUs (AMD EPYC).", "Our DFT code, PBEsol+U relaxation (18 atoms, 50 k-points, spin-polarised, 6 steps): 11 s on 16 vCPUs (AMD EPYC).", "Our DFT code, PBEsol+U single point with band energies, 2 runs (18 atoms, 150 k-points, spin-polarised): 17 s (bands at 42 k-points) and 24 s (bands at 79 k-points) on 16 vCPUs (AMD EPYC).", "Our DFT code, PBEsol+U DFPT permittivity and Born charges with their ground state (18 atoms, 48 k-points, further k-points of its own for the field's response, spin-polarised): 43 s on 16 vCPUs (Intel Xeon).", "phonopy, phonon spectrum and thermal properties from given force constants (18 atoms): 5 s on 4 vCPUs (AMD EPYC).", "phonopy, phonon density of states from given force constants (18 atoms): 3 s on 4 vCPUs (AMD EPYC).", "Together these used 29 vCPU-hours."]}}